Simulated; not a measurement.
{"formula": "BaPtGe3", "space_group": "I4mm", "property": "surface energy and work function", "of": {"face": "(0 0 1)", "terminations": ["Ba, with Ge at 1.02 Å beneath it as cut", "Pt, with 2 Ge at 1.08 Å beneath it as cut"]}, "method": {"name": "r²SCAN on a slab", "program": "dft", "known_error": "In our r²SCAN tests, work functions were 0.2 eV too low on average and up to 0.7 (37 faces of 16 crystals), and five elements' mean surface energies within 21% of measurement; compounds' are untested."}, "notes": ["The surface stress is rough: in our test on one face of a metal, it went from 0.8 to 1.9 N/m with the mesh and the thickness.", "The cut breaks 19.0 Ba–Ge (3.48 Å), 19.0 Ba–Pt (3.59 Å) and 4.8 Pt–Ge (2.56 Å) bonds per nm², for the two new faces together.", "The slab's two sides differ, so its energy and stress are their means, and any pair of numbers is in the order of the terminations.", "The slab is bare and stoichiometric. A learned potential (PET-OMat) chose its cut and starting positions, from which r²SCAN relaxed it, with its middle held. A reconstruction may have been missed, and no other thickness was tried.", "The values leave out spin–orbit coupling."], "caution": "Some of these results are doubtful; see the notes after them.", "structure": {"cell": {"a": 4.588, "c": 10.292}, "sites": [["Ba", "2a", 0, 0, 0], ["Pt", "2a", 0, 0, 0.3507], ["Ge", "2a", 0, 0, 0.5993], ["Ge", "4b", 0, 0.5, 0.2453]], "relaxed_in": "r²SCAN", "starting_structure": "a measured one from the Crystallography Open Database", "slab": {"atoms": 15, "thickness_A": 15.4, "surface_cell": {"a": 4.59, "b": 4.59, "gamma": 90.0}}}, "values": {"mean_surface_energy_J_per_m2": 1.0, "work_function_eV": [2.06, 4.99], "mean_tensile_surface_stress_averaged_over_directions_N_per_m": 0.1, "outer_atoms_move_out_from_slab_middle_A": [{"Ba": -0.13}, {"Pt": -0.19}]}, "ground_state": {"method": "r²SCAN", "program": "dft", "energy_above_hull_meV_per_atom": 0, "magnetic_order": "none"}, "notes_on_the_results": {"notes": ["The final run, on a finer mesh than the relaxation's, leaves forces of up to 0.15 eV/Å, so the moves are rough.", "Another cut of this face gives 0.93 J/m², as the mean of its two sides."]}, "run_times": {"this_property": ["The learned potential PET-OMat, first guess at the structure, which DFT may not use (5 atoms): 11 s on 4 vCPUs (AMD EPYC).", "The learned potential PET-OMat, screening and relaxations of candidate slabs, 3 runs (at most 112 atoms): from 27 s (1 face) to 2.1 min (12 faces) on 16 vCPUs (AMD EPYC), summing to 3.0 min.", "r²SCAN relaxation in a fixed cell, 5 runs (cell with vacuum): from 15 s (15 atoms, 64 k-points, 4 steps) to 2.3 min (40 atoms, 30 k-points, 5 steps) on 16 vCPUs (AMD EPYC), summing to 5.3 min.", "r²SCAN single point, 7 runs: from 34 s (5 atoms, 2,088 k-points) to 2.5 min (40 atoms, 63 k-points, cell with vacuum) on 16 vCPUs (AMD EPYC), summing to 7.8 min.", "r²SCAN single point, 3 runs: from 57 s (15 atoms, 144 k-points, cell with vacuum) to 99 s (5 atoms, 2,304 k-points) on 4 vCPUs (AMD EPYC), summing to 3.9 min.", "Together these used 4.6 vCPU-hours.", "These runs were for 5 cuts of its faces together."]}}